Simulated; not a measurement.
{"formula": "AlF3", "space_group": "Cmcm", "property": "doping limits", "method": {"name": "r²SCAN supercells of the charged native defects, at one k-point, corrected for their size, and set against HSE06's band edges", "program": "VASP 6.6.1, with our DFT code for the band edges and the permittivity, and pydefect 0.10.1 for the correction", "known_error": "Where two crystals' limits differed by 0.75 eV or more, the one with the lower value had reached the higher measured carrier density in 26 of 26 p-type pairs, mostly against three oxides, and 36 of 47 n-type ones, and in wide gaps the limits can be too hopeful by 0.7 eV or more."}, "notes": ["A limit is the Fermi level at which the first of these native defects costs nothing, and says nothing of whether a dopant dissolves or is shallow. The growth may be as rich in F as the element is at 0 K, and isn't limited by the hot gas.", "The remaining notes are on the crystal's structure and ground state.", "A real form can lie above another if it is made at high pressure or temperature. DFT can also misrank two forms, as r²SCAN puts rutile above anatase, and hcp Co above bcc.", "The gap of a halide in r²SCAN is typically 25 to 35% too narrow, by our tests."], "caution": "Some of these results are doubtful; see the notes after them.", "values": {"host_band_gap_eV": 10.26, "p_type_limit_above_valence_band_eV": -0.02, "n_type_limit_below_conduction_band_eV": null, "growth_for_these_limits": "the best for each doping", "are_only_lower_bounds": true}, "structure": {"cell": {"a": 6.927, "b": 11.936, "c": 7.083}, "sites": [["Al", "4a", 0, 0, 0], ["Al", "8d", 0.25, 0.25, 0], ["F", "4c", 0, 0.0274, 0.25], ["F", "8f", 0, 0.2861, 0.0355], ["F", "8g", 0.2223, 0.7269, 0.25], ["F", "16h", 0.1841, 0.1051, 0.5313]], "relaxed_in": "r²SCAN", "starting_structure": "a measured one from the Crystallography Open Database"}, "ground_state": {"method": "r²SCAN", "program": "our DFT code", "energy_above_hull_meV_per_atom": 8, "magnetic_order": "none"}, "notes_on_the_results": {"notes": ["The limits are from vacancies of Al and F; interstitial Al and F; the antisites F on Al and Al on F. Of the sites of F, only three were calculated. Net charges are in brackets, with any spin. With its electrons paired, each is taken at its usual charges, or, if it has none, at growing charges of both signs, up to one that is too great for it, and beyond 4 only as far as its ions' full charges lead. Unpaired electrons are tried where one of those states has a level for them. A listed state needn't be the defect's stable one anywhere in the gap, and at a high charge may include carriers that the host traps beside it. The supercell has 72 atoms, and its images lie 9.9 Å apart. There, at one mean-value k-point, away from Γ, VASP relaxed 78 defect structures with PBEsol, and then, with r²SCAN, each defect's best at each charge that it held. A relaxation stops, often at its first step in the second functional, once it is predicted to gain under 4 meV more in the first or 8 meV in the second, and that gain is counted. One that runs out of steps may have up to 50 meV left. The size correction (after Kumagai and Oba) uses a static permittivity of 4.1 to 4.3 by axis.", "Aligned by the mean electrostatic potential, HSE06's valence-band top lies 1.17 eV below r²SCAN's, and its conduction-band bottom 0.16 eV above r²SCAN's, whose gap is 8.92 eV with the supercell's settings. The chemical potentials are bounded by the crystal's competing phases, calculated in our DFT code with r²SCAN at 0 K. Any lower form of its own formula is ignored.", "p-type limit: −0.02 eV, counted from the valence-band top into the gap, and so inside the band. Only with the Fermi level there would the F vacancy (+) cost nothing. In a gap this wide, the error in that edge leaves it open whether p-type doping is hindered. This is in the growth that favours p-type doping most, with chemical potentials, counted from the elements at 0 K, of −15.45 eV for Al and 0.00 eV for F, in equilibrium with F₂.", "In that growth, with the Fermi level at the valence-band top, the formation energies, in the order in which the donors would pin it, are 0.02 eV for the F vacancy (+), 0.24 eV for interstitial F (+), 2.34 eV for interstitial Al (3+), 4.94 eV for Al on F (4+), 4.32 eV for F on Al (2+), 6.87 eV for Al on F (3+, spin 1/2), 3.22 eV for F on Al (+, spin 1/2), 8.19 eV for interstitial Al (2+, spin 1/2), 11.77 eV for Al on F (2+) and 18.27 eV for Al on F (+, spin 1/2). Where a defect costs more at a greater charge, by these energies it never takes that charge with the Fermi level in the gap. For a lower form of Al on F (4+) there is only a rough estimate from PBEsol, by which it would pin the Fermi level later. Around the F vacancy (+), its 2 nearest Al (at first 1.80 Å away) move about 0.3 Å outwards.", "n-type limit: not settled, since a calculation gave no energy for the F vacancy (−), which might pin first. The structures that did settle put it at −0.36 eV or more, counted from the conduction-band bottom into the gap. Only with the Fermi level at that value would the Al vacancy (3−) cost nothing. This is with chemical potentials, counted from the elements at 0 K, of 0.00 eV for Al and −5.15 eV for F, in equilibrium with elemental Al.", "In that growth, with the Fermi level at the conduction-band bottom, the formation energies, in the order in which the acceptors would pin it, are 1.08 eV for the Al vacancy (3−), 2.80 eV for F on Al (4−), 1.46 eV for interstitial F (−), 6.12 eV for Al on F (4−), 5.28 eV for Al on F (3−, spin 1/2), 4.14 eV for Al on F (2−), 7.04 eV for F on Al (3−, spin 1/2), 5.93 eV for the Al vacancy (2−, spin 1/2), 3.74 eV for Al on F (−, spin 1/2) and 11.57 eV for F on Al (2−). Where a defect costs more at a greater charge, by these energies it never takes that charge with the Fermi level in the gap. For F on Al (−) there is only a rough estimate from PBEsol, by which it would pin the Fermi level later. Around the Al vacancy (3−), its 6 nearest F (at first 1.80 Å away) move about 0.2 Å outwards.", "HSE06 often falls short in a gap this wide. DD-RSH-CAM, a hybrid whose exact exchange follows the crystal's screening in r²SCAN, puts the band edges 15.6 eV apart, by our DFT code and without spin–orbit coupling. With its edges in place of HSE06's, the same defects would give a p-type limit of 3.97 eV. That can't be trusted across so large a difference, but the limits from HSE06 are probably too hopeful.", "F on Al (4+) and F on Al (3+) are left out, since each doesn't hold that charge here, and takes electrons from the valence band or from distant atoms. Whether a defect holds a charge was tested only in PBEsol or r²SCAN, so a state that is left out might be held with the Fermi level between r²SCAN's band edge and HSE06's. The p-type limit lies beyond r²SCAN's own band edge, so such a state could pin the Fermi level sooner.", "A self-trapped hole in the perfect crystal, which isn't counted here, costs nothing with the Fermi level 1.66 eV above the valence-band top, so by this method it pins the Fermi level there first.", "The remaining notes are on the crystal's structure and ground state.", "The crystal lies 8 meV per atom above another structure of this formula, a measured one (COD 1000467) in space group R-3c."]}, "run_times": {"this_property": ["Our DFT code, r²SCAN single point (24 atoms, 36 k-points): 9 s on 4 vCPUs (AMD EPYC).", "Our DFT code, HSE06 single point with band energies (24 atoms, 3×3×3 k-mesh, bands at 1 k-point): 30 s on 16 vCPUs (AMD EPYC).", "Our DFT code, r²SCAN single point with band energies (24 atoms, 84 k-points, bands at 4 k-points): 16 s on 4 vCPUs (AMD EPYC).", "Our DFT code, r²SCAN DFPT Γ-point phonons, permittivity and Born charges with their ground state (24 atoms, 36 k-points, further k-points of its own for the field's response): 34 s on 16 vCPUs (AMD EPYC).", "pydefect, finite-size charge corrections, 99 runs: 2 to 5 s each on 4 vCPUs, summing to 4.1 min.", "Our DFT code, r²SCAN DFPT permittivity and Born charges with their ground state (24 atoms, 36 k-points, further k-points of its own for the field's response): 9 s on 16 vCPUs (AMD EPYC).", "Our DFT code, RPA@r²SCAN dielectric matrix at one q-point with its ground state (24 atoms, 4 k-points, 1,221 empty bands, 150 eV screening cutoff): 48 s on 16 vCPUs (AMD EPYC).", "Our DFT code, DD-RSH-CAM single point (24 atoms, 3×3×3 k-mesh): 32 s on 16 vCPUs (AMD EPYC).", "Our DFT code, DD-RSH-CAM's screened stand-in single point with band energies (24 atoms, 3×3×3 k-mesh, bands at 1 k-point): 69 s on 16 vCPUs (AMD EPYC).", "Its runs, timed or not, include those on the perfect crystal, and any on an element, but not those behind its hull of competing phases."]}}